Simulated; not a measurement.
{"formula": "Y3BiO7", "space_group": "Cmcm", "property": "Seebeck coefficient against doping and temperature", "of": {"carriers": "electrons"}, "method": {"name": "Boltzmann equation at a constant relaxation time, on HSE06's bands with spin–orbit coupling, as our own script fitted them to its levels and r²SCAN's", "program": "The DFT code and BoltzTraP2 26.3.1", "known_error": "In our only tests with gaps over 1 eV in r²SCAN, on three oxides and TiCoSb, whose gaps reach 2.2 eV, it fell short of all 14 measured coefficients, typically by a third."}, "notes": ["BoltzTraP2 interpolated the bands from 136 k-points that symmetry leaves distinct, and misses further points near the edges by about 2 meV.", "Each mass is that of one parabolic band with as many electrons and the same conductivity or Seebeck coefficient.", "The values without an axis are for grains of all orientations side by side.", "While one sign of carrier conducts, the coefficient depends on how the relaxation time changes with energy, and not on its length. The second set of values has scattering in proportion to the density of states, which in doped crystals missed measurements by more, nearly always falling short, and sometimes had the wrong sign.", "The highest power factor is sought among the dopings of 10¹⁷ to 10²¹ per cm³ that give the coefficient the carriers' own sign, and leave the Fermi level within 0.5 eV of the gap.", "Doping only moves the Fermi level in the static crystal's bands, which is crude at 10²¹ per cm³. Phonon drag and polarons are left out, and whether the crystal can be so doped or so heated isn't calculated.", "The remaining notes are on the crystal's structure and ground state.", "The gap in r²SCAN is typically 20 to 30% too narrow, by our tests."], "caution": "The crystal's structure or ground state is in some doubt; see the notes after the results.", "values": {"net_doping_per_cm3": [1e+18, 1e+19, 1e+20, 1e+21], "seebeck_coefficient_microvolt_per_K": {"300 K": [-439, -246, -89, -23], "600 K": [-532, -336, -156, -43], "900 K": [-589, -392, -204, -63]}, "seebeck_coefficient_with_scattering_by_density_of_states_microvolt_per_K": {"300 K": [-384, -195, -52, 2], "600 K": [-474, -278, -102, 4], "900 K": [-526, -329, -142, -2]}, "seebeck_coefficient_by_axis_microvolt_per_K": {"a": {"300 K": [-439, -246, -89, -19], "600 K": [-532, -335, -154, -36], "900 K": [-586, -388, -199, -50]}, "b": {"300 K": [-439, -246, -90, -22], "600 K": [-534, -338, -158, -43], "900 K": [-591, -394, -206, -61]}, "c": {"300 K": [-438, -245, -89, -29], "600 K": [-532, -336, -156, -51], "900 K": [-591, -394, -207, -77]}}, "conductivity_over_relaxation_time_1e18_per_ohm_m_s": {"300 K": [0.041, 0.4, 3.7, 23], "600 K": [0.037, 0.37, 3.4, 22], "900 K": [0.033, 0.33, 3.1, 20]}, "conductivity_over_relaxation_time_by_axis_1e18_per_ohm_m_s": {"a": {"300 K": [0.043, 0.43, 3.9, 23], "600 K": [0.039, 0.39, 3.6, 22], "900 K": [0.035, 0.34, 3.2, 19]}, "b": {"300 K": [0.042, 0.42, 3.8, 25], "600 K": [0.038, 0.38, 3.6, 24], "900 K": [0.035, 0.34, 3.3, 22]}, "c": {"300 K": [0.037, 0.36, 3.3, 22], "600 K": [0.033, 0.33, 3.0, 21], "900 K": [0.029, 0.29, 2.8, 19]}}, "fermi_level_above_the_conduction_band_bottom_eV": {"300 K": [-0.07, 0.0, 0.11, 0.41], "600 K": [-0.19, -0.07, 0.08, 0.4], "900 K": [-0.34, -0.16, 0.04, 0.37]}, "conductivity_mass_in_electron_masses": {"300 K": [0.69, 0.7, 0.77, 1.2], "600 K": [0.76, 0.77, 0.82, 1.3], "900 K": [0.86, 0.86, 0.91, 1.4]}, "seebeck_mass_in_electron_masses": {"300 K": [0.65, 0.66, 0.68, 0.77], "600 K": [0.68, 0.68, 0.7, 0.73], "900 K": [0.7, 0.7, 0.71, 0.71]}, "highest_power_factor_over_relaxation_time_1e10_W_per_m_K2_s": {"300 K": 3.2, "600 K": 8.4, "900 K": 14}, "doping_at_that_power_factor_per_cm3": {"300 K": 4e+19, "600 K": 1e+20, "900 K": 2e+20}, "seebeck_coefficient_at_that_power_factor_microvolt_per_K": {"300 K": -138, "600 K": -141, "900 K": -152}, "gap_of_these_bands_eV": 2.92}, "structure": {"cell": {"a": 7.518, "b": 10.638, "c": 7.605}, "sites": [["Y", "4a", 0, 0, 0], ["Y", "8g", 0.2339, 0.2644, 0.25], ["Bi", "4b", 0, 0.5, 0], ["O", "4c", 0, 0.1372, 0.25], ["O", "4c", 0, 0.4169, 0.25], ["O", "4c", 0, 0.8689, 0.25], ["O", "16h", 0.2073, 0.3736, 0.53]], "relaxed_in": "r²SCAN", "starting_structure": "a calculated one from the Alexandria database"}, "ground_state": {"method": "r²SCAN", "program": "dft", "energy_above_hull_meV_per_atom": 11, "magnetic_order": "none"}, "notes_on_the_results": {"notes": ["The bands are r²SCAN's, corrected by a fit to HSE06's own levels at 38 k-points. Near the edges the fit misses a point that is left out of it by about 6 meV, on average.", "The bands have a gap of 2.92 eV, against a gap of 1.95 eV in r²SCAN with spin–orbit coupling.", "Within 0.3 eV of their bottom, the conduction bands have minima at Γ (one valley).", "The remaining notes are on the crystal's structure and ground state.", "The crystal lies 11 meV per atom above another structure of this formula, one built by analogy with a form of Tb₃SbO₇, in space group P-1."]}, "run_times": {"this_property": ["r²SCAN+SOC single point with band energies, 7 runs (22 atoms, 36 k-points): from 15 s (bands at 4 k-points) to 45 s (bands at 51 k-points) on 16 vCPUs (AMD EPYC), summing to 3.1 min.", "Gaussian-process model of a hybrid's correction to the bands, 3 runs: 1 to 2 s each on 4 vCPUs (AMD EPYC), summing to 5 s.", "HSE06+SOC single point with band energies, 5 runs (22 atoms, 3×3×3 k-mesh, bands at 6 k-points, light settings): 62 s to 1.8 min each on 32 vCPUs (AMD EPYC), summing to 6.9 min.", "BoltzTraP2, band interpolation and Boltzmann transport (22 atoms, 12 bands, 136 irreducible k-points): 5 s on 4 vCPUs (AMD EPYC).", "BoltzTraP2, band interpolation and search for valleys (22 atoms, 12 bands, 136 irreducible k-points): 3 s on 4 vCPUs (AMD EPYC).", "Together these used 4.5 vCPU-hours."]}}